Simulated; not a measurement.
{"formula": "SrY2Sn9", "space_group": "P4/mmm", "property": "Mössbauer parameters", "of": {"nucleus": "119Sn"}, "method": {"name": "r²SCAN", "program": "dft", "known_error": "In our tests its isomer shifts missed 27 measured ones by 0.12 mm/s on average, and its splittings were typically a quarter off, and too large for tin(II)."}, "notes": ["The parameters are for atoms at rest. Velocities are for the γ ray of 23.87 keV. The splitting has the sign of eQVzz, for the excited level's tabulated quadrupole moment Q of −132 mb (Stone, IAEA, INDC(NDS)-0833, 2021). A site's number counts its element's sites in the structure's order.", "The isomer shift is against CaSnO₃ or SnO₂, from the density at the nucleus by a straight line that is fitted to the measured shifts of 27 sites. How well it ranks similar crystals hasn't been tested.", "Spin–orbit coupling is left out, which can move the gradients at and beside Sn. In our tests it moved some heavy elements' by next to nothing, and Bi's in Bi₂Se₃ by over half.", "The remaining notes are on the crystal's structure and ground state.", "r²SCAN puts grey tin, the reference for Sn, about 0.1 eV per atom too far below white tin, the metal (against the real difference in Mehl et al., arXiv:2010.07168). So a metal's formation energy can be about 0.1 eV too high for each Sn atom, as our fit to measured intermetallics also finds, with a wide scatter. That changes its energy above the hull only where elemental Sn is a competing phase."], "structure": {"cell": {"a": 4.77, "c": 14.078}, "sites": [["Sr", "1a", 0, 0, 0], ["Y", "2g", 0, 0, 0.3377], ["Sn", "1c", 0.5, 0.5, 0], ["Sn", "2e", 0, 0.5, 0.5], ["Sn", "2h", 0.5, 0.5, 0.3362], ["Sn", "4i", 0, 0.5, 0.1737]], "relaxed_in": "r²SCAN", "starting_structure": "a guess, made by putting other elements into a known structure and scaling its cell"}, "values": {"sites": {"Sn1": {"isomer_shift_mm_per_s": 2.64, "quadrupole_splitting_mm_per_s": -1.33, "Vzz_1e21_V_per_m2": 16.1, "asymmetry": 0, "Vzz_axis": "along c"}, "Sn2": {"isomer_shift_mm_per_s": 2.49, "quadrupole_splitting_mm_per_s": -1.43, "Vzz_1e21_V_per_m2": 17.2, "asymmetry": 0.08, "Vzz_axis": "at right angles to c"}, "Sn3": {"isomer_shift_mm_per_s": 2.46, "quadrupole_splitting_mm_per_s": -1.1, "Vzz_1e21_V_per_m2": 13.3, "asymmetry": 0, "Vzz_axis": "along c"}, "Sn4": {"isomer_shift_mm_per_s": 2.53, "quadrupole_splitting_mm_per_s": -1.29, "Vzz_1e21_V_per_m2": 15.6, "asymmetry": 0.02, "Vzz_axis": "at right angles to c"}}, "mean_isomer_shift_mm_per_s": 2.52}, "ground_state": {"method": "r²SCAN", "program": "dft", "energy_above_hull_meV_per_atom": 76, "magnetic_order": "none"}, "notes_on_the_results": {"notes": ["By Löwdin's projections, Sn1's valence shell holds 1.51 s and 2.45 p electrons, of which the p orbital along the axis of Vzz holds 0.69 electrons, and the two across it 0.88 each on average; Sn2's valence shell holds 1.54 s and 2.57 p electrons, of which the p orbital along the axis of Vzz holds 0.71 electrons, and the two across it 0.93 each on average; Sn4's valence shell holds 1.52 s and 2.51 p electrons, of which the p orbital along the axis of Vzz holds 0.71 electrons, and the two across it 0.90 each on average. These counts move charge from anions to cations, so they compare only between sites with like neighbours, and to about 0.03 electron. In our tests such counts followed large changes of a gradient, but not always those of about 10%. In a few test crystals an s electron was worth about +3.6 mm/s of shift, and a p electron −0.4."]}, "run_times": {"this_property": ["r²SCAN single point with electric field gradients (12 atoms, 588 k-points): 11 s on 16 vCPUs (AMD EPYC).", "r²SCAN single point with electric field gradients (12 atoms, 288 k-points): 31 s on 4 vCPUs (AMD EPYC).", "r²SCAN single point (12 atoms, 288 k-points): 47 s on 4 vCPUs (Intel Xeon).", "Together these used 8.1 vCPU-minutes."]}}